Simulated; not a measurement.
{"formula": "LaAs2", "space_group": "Cc", "property": "electric field gradients and quadrupole couplings", "method": {"name": "r²SCAN", "program": "dft", "known_error": "In our tests on 74 crystals, 83 quadrupole couplings of various elements lay typically 10% from the measured ones, and within 25% four times in five, though small ones can be far off."}, "notes": ["The gradients are for atoms at rest. Vzz is the tensor's principal value of largest size. A coupling is the size of eQVzz/h, for the isotope's tabulated quadrupole moment Q (Stone, IAEA, INDC(NDS)-0833, 2021). A site's number counts its element's sites in the structure's order."], "caution": "Some of these results are doubtful; see the notes after them.", "values": {"sites": {"La1": {"Vzz_1e21_V_per_m2": 6.23, "asymmetry": 0.7, "isotope": "139La", "quadrupole_coupling_size_MHz": 31.0, "highest_NQR_line_MHz": 6.31}, "La2": {"Vzz_1e21_V_per_m2": 5.14, "asymmetry": 0.76, "isotope": "139La", "quadrupole_coupling_size_MHz": 25.6, "highest_NQR_line_MHz": 5.15}, "La3": {"Vzz_1e21_V_per_m2": -2.99, "asymmetry": 0.34, "isotope": "139La", "quadrupole_coupling_size_MHz": 14.9, "highest_NQR_line_MHz": 3.15}, "La4": {"Vzz_1e21_V_per_m2": 5.46, "asymmetry": 0.81, "isotope": "139La", "quadrupole_coupling_size_MHz": 27.2, "highest_NQR_line_MHz": 5.42}, "As1": {"Vzz_1e21_V_per_m2": 22.9, "asymmetry": 0.24, "Vzz_axis": "towards a neighbouring As", "isotope": "75As", "quadrupole_coupling_size_MHz": 172, "highest_NQR_line_MHz": 86.8}, "As2": {"Vzz_1e21_V_per_m2": 21.3, "asymmetry": 0.06, "Vzz_axis": "towards a neighbouring As", "isotope": "75As", "quadrupole_coupling_size_MHz": 161, "highest_NQR_line_MHz": 80.3}, "As3": {"Vzz_1e21_V_per_m2": -18.8, "asymmetry": 0.94, "Vzz_axis": "at 85° to its shortest bond (to As)", "isotope": "75As", "quadrupole_coupling_size_MHz": 141, "highest_NQR_line_MHz": 80.4}, "As4": {"Vzz_1e21_V_per_m2": -33.8, "asymmetry": 0.6, "Vzz_axis": "at 90° to its shortest bond (to As)", "isotope": "75As", "quadrupole_coupling_size_MHz": 254, "highest_NQR_line_MHz": 134}, "As5": {"Vzz_1e21_V_per_m2": -32.7, "asymmetry": 0.21, "Vzz_axis": "at 88° to its shortest bond (to As)", "isotope": "75As", "quadrupole_coupling_size_MHz": 246, "highest_NQR_line_MHz": 124}, "As6": {"Vzz_1e21_V_per_m2": 25.3, "asymmetry": 0.14, "Vzz_axis": "towards a neighbouring As", "isotope": "75As", "quadrupole_coupling_size_MHz": 190, "highest_NQR_line_MHz": 95.5}, "As7": {"Vzz_1e21_V_per_m2": 24.3, "asymmetry": 0.16, "Vzz_axis": "towards a neighbouring As", "isotope": "75As", "quadrupole_coupling_size_MHz": 183, "highest_NQR_line_MHz": 91.7}, "As8": {"Vzz_1e21_V_per_m2": -32.5, "asymmetry": 0.32, "Vzz_axis": "at 90° to its shortest bond (to As)", "isotope": "75As", "quadrupole_coupling_size_MHz": 244, "highest_NQR_line_MHz": 124}}}, "structure": {"cell": {"a": 12.981, "b": 14.556, "c": 9.155, "beta": 134.81}, "sites": [["La", "4a", 0, 0.0405, 0], ["La", "4a", 0.1048, 0.4584, 0.304], ["La", "4a", 0.1833, 0.2218, 0.6023], ["La", "4a", 0.3898, 0.1973, 0.2067], ["As", "4a", 0.0803, 0.1286, 0.7864], ["As", "4a", 0.2029, 0.3772, 0.0967], ["As", "4a", 0.2926, 0.1274, 0.4276], ["As", "4a", 0.3136, 0.0256, 0.6752], ["As", "4a", 0.3201, 0.3735, 0.9687], ["As", "4a", 0.3947, 0.3725, 0.6937], ["As", "4a", 0.479, 0.1188, 0.9879], ["As", "4a", 0.4858, 0.2477, 0.6289]], "relaxed_in": "r²SCAN", "starting_structure": "a measured one from the Crystallography Open Database"}, "ground_state": {"method": "r²SCAN", "program": "dft", "energy_above_hull_meV_per_atom": 0, "magnetic_order": "none"}, "notes_on_the_results": {"notes": ["By Löwdin's projections, As4's p orbital along the axis of Vzz holds 1.44 electrons, and the two across it 0.96 each on average; As5's p orbital along the axis of Vzz holds 1.42 electrons, and the two across it 0.95 each on average; As8's p orbital along the axis of Vzz holds 1.44 electrons, and the two across it 0.97 each on average. These counts move charge from anions to cations, so they compare only between sites with like neighbours, and to about 0.03 electron. In our tests such counts followed large changes of a gradient, but not always those of about 10%.", "Where the asymmetry is near 1, Vzz's sign and axis say little.", "The remaining notes are on the crystal's structure and ground state.", "At its size, the gap in r²SCAN is typically 20 to 40% too narrow, by our tests, and can be under half the real one."]}, "run_times": {"this_property": ["r²SCAN single point with electric field gradients (24 atoms, 4×4×4 k-mesh): 31 s on 16 vCPUs (AMD EPYC).", "r²SCAN single point (24 atoms, 4×4×4 k-mesh): 40 s on 16 vCPUs (AMD EPYC).", "Together these used 19 vCPU-minutes."]}}